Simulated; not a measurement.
{"formula": "CuInSe2", "space_group": "I-42d", "property": "doping limits", "method": {"name": "r²SCAN supercells of the charged native defects, at one k-point, corrected for their size, and set against HSE06's band edges, with the energies of some that come near setting a limit from a larger supercell of 128 atoms", "program": "VASP 6.6.1, with our DFT code for the band edges and the permittivity, and pydefect 0.10.1 for the correction", "known_error": "Where two crystals' limits differed by 0.75 eV or more, the one with the lower value had reached the higher measured carrier density in 26 of 26 p-type pairs, mostly against three oxides, and 36 of 47 n-type ones, and in wide gaps the limits can be too hopeful by 0.7 eV or more."}, "notes": ["A limit is the Fermi level at which the first of these native defects costs nothing, and says nothing of whether a dopant dissolves or is shallow.", "The remaining notes are on the crystal's structure and ground state.", "r²SCAN puts Cu's and Ag's filled d levels too high, so such a compound's gap is typically 0.6 to 1.1 eV too narrow, and can close."], "structure": {"cell": {"a": 5.803, "c": 11.67}, "sites": [["Cu", "4a", 0, 0, 0], ["In", "4b", 0, 0, 0.5], ["Se", "8d", 0.2205, 0.25, 0.125]], "relaxed_in": "r²SCAN", "starting_structure": "a measured one from the Crystallography Open Database"}, "values": {"host_band_gap_eV": 0.76, "p_type_limit_above_valence_band_eV": -0.17, "n_type_limit_below_conduction_band_eV": -0.2, "growth_for_these_limits": "the best for each doping"}, "ground_state": {"method": "r²SCAN", "program": "our DFT code", "energy_above_hull_meV_per_atom": 0, "magnetic_order": "none"}, "notes_on_the_results": {"notes": ["The limits are from vacancies of Cu, In and Se; interstitial Cu, In and Se; the antisites Se on Cu, Se on In, Cu on Se, In on Se, In on Cu and Cu on In. Net charges are in brackets, with any spin. With its electrons paired, each is taken at its usual charges, or, if it has none, at growing charges of both signs, up to one that is too great for it, and beyond 4 only as far as its ions' full charges lead. Unpaired electrons are tried where one of those states has a level for them. A listed state needn't be the defect's stable one anywhere in the gap, and at a high charge may include carriers that the host traps beside it. The supercell has 48 atoms, and its images lie 10.9 Å apart. There, at one mean-value k-point, away from Γ, VASP relaxed 63 defect structures with PBEsol, and then, with r²SCAN, each defect's best at each charge that it held. A relaxation stops, often at its first step in the second functional, once it is predicted to gain under 4 meV more in the first or 8 meV in the second, and that gain is counted. One that runs out of steps may have up to 50 meV left. The size correction (after Kumagai and Oba) uses a static permittivity of 14.3 to 14.7 by axis, from our DFT code's perturbation theory with r²SCAN. That functional gives this crystal next to no gap, so the permittivity is a rough one, from a coarse k-mesh that avoids the points of high symmetry.", "Aligned by the mean electrostatic potential, HSE06's valence-band top lies 0.56 eV below r²SCAN's, and its conduction-band bottom 0.15 eV above r²SCAN's, whose gap is 0.04 eV with the supercell's settings. Since its bands meet or nearly do, r²SCAN's edges needn't be the same states as HSE06's, so whatever rests on them is rough. The chemical potentials are bounded by the crystal's competing phases, calculated in our DFT code with r²SCAN at 0 K. Any lower form of its own formula is ignored.", "With r²SCAN, VASP also relaxed the defects that come within 0.2 eV of setting a limit in a larger supercell, of 128 atoms whose images lie 16.4 Å apart, and corrected them likewise. That changed their energies by +0.01 eV for In on Cu (2+), −0.02 eV for the Cu vacancy (−), −0.06 eV for Cu on In (2−) and −0.08 eV for Cu on In (−, spin 1/2). The results include those changes, while the structures and the other defects' energies are the first cell's. The first cell alone gave a p-type limit of −0.16 eV and an n-type limit of −0.21 eV. In our tests, doubling the cell once more moved such defects' pinning levels by 0.03 eV on average, either way, and by 0.16 at most.", "p-type limit: −0.17 eV, counted from the valence-band top into the gap, and so inside the band. Only with the Fermi level there would In on Cu (2+) cost nothing. By HSE06's edges that is too near the edge to tell whether p-type doping is hindered. This is in the growth that favours p-type doping most, with chemical potentials, counted from the elements at 0 K, of −0.46 eV for Cu, −1.78 eV for In and 0.00 eV for Se, in equilibrium with elemental Se and solid Cu₂InSe₃ from OQMD. The limit depends on how stable solid Cu₂InSe₃ really is, for which only a predicted structure was used.", "In that growth, with the Fermi level at the valence-band top, the formation energies, in the order in which the donors would pin it, are 0.34 eV for In on Cu (2+), 0.96 eV for Se on In (+), 2.92 eV for interstitial In (3+), 1.10 eV for interstitial Cu (+), 2.26 eV for the Se vacancy (2+), 1.35 eV for Se on Cu (+), 2.93 eV for interstitial In (2+, spin 1/2), 1.56 eV for In on Cu (+, spin 1/2), 5.76 eV for In on Se (3+), 4.48 eV for In on Se (2+, spin 1/2), 2.90 eV for Cu on Se (+), 3.26 eV for interstitial In (+), 3.26 eV for the Se vacancy (+, spin 1/2) and 3.50 eV for In on Se (+). Where a defect costs more at a greater charge, by these energies it never takes that charge with the Fermi level in the gap. In on Cu (2+) has 4 Se at 2.61 Å, where Cu had 4 Se at 2.42 Å.", "n-type limit: −0.20 eV, counted from the conduction-band bottom into the gap, and so inside the band. Only with the Fermi level there would the Cu vacancy (−) and Cu on In (−, spin 1/2) cost nothing. By HSE06's edges that is too near the edge to tell whether n-type doping is hindered. This is in the growth that favours n-type doping most, with chemical potentials, counted from the elements at 0 K, of 0.00 eV for Cu, −1.07 eV for In and −0.58 eV for Se, in equilibrium with elemental Cu.", "In that growth, with the Fermi level at the conduction-band bottom, the formation energies, in the order in which the acceptors would pin it, are 0.20 eV for the Cu vacancy (−), 0.20 eV for Cu on In (−, spin 1/2), 0.41 eV for Cu on In (2−), 1.85 eV for the In vacancy (3−), 1.49 eV for the In vacancy (2−, spin 1/2), 2.76 eV for the Se vacancy (2−), 4.25 eV for Cu on Se (3−), 5.92 eV for Cu on Se (4−, spin 1/2), 3.73 eV for interstitial Se (2−), 6.09 eV for In on Se (3−), 2.18 eV for the Se vacancy (−, spin 1/2), 4.63 eV for In on Se (2−, spin 1/2), 2.77 eV for Cu on Se (−), 3.40 eV for In on Se (−) and 4.22 eV for interstitial Se (−, spin 1/2). Where a defect costs more at a greater charge, by these energies it never takes that charge with the Fermi level in the gap. Around the Cu vacancy (−), its 4 nearest Se (at first 2.42 Å away) move about 0.1 Å inwards.", "Se on Cu (3+), Se on Cu (2+), Se on In (3+), Se on In (2+), Cu on Se (3+), Cu on Se (2+), In on Se (5+) and In on Se (4+) are left out, since each doesn't hold that charge here, and takes electrons from the valence band or from distant atoms. Cu on Se (2−) is left out, since it doesn't hold that charge here, and gives electrons to the conduction band or to distant atoms. Whether a defect holds a charge was tested only in PBEsol or r²SCAN, so a state that is left out might be held with the Fermi level between r²SCAN's band edge and HSE06's. Both limits lie beyond r²SCAN's own band edges, so such a state could pin the Fermi level sooner. A hole or an electron in a wide orbital that is made of a band's own states is taken to move with that band's edge from r²SCAN to HSE06. The formation energies above include that change, which is 2.24 eV for In on Se (3+), 1.12 eV for In on Se (2+, spin 1/2), 0.56 eV for interstitial Se (−, spin 1/2), 0.15 eV for Cu on Se (4−, spin 1/2), 0.31 eV for In on Se (3−) and 0.15 eV for In on Se (2−, spin 1/2)."]}, "run_times": {"this_property": ["Our DFT code, r²SCAN single point (8 atoms, 75 k-points): 8 s on 4 vCPUs (AMD EPYC).", "Our DFT code, HSE06 single point with band energies, 2 runs (8 atoms, 75 k-points): 48 s (bands at 1 k-point) and 62 s (bands at 3 k-points) on 16 vCPUs (AMD EPYC).", "Our DFT code, HSE06 single point (8 atoms, 75 k-points): 34 s on 16 vCPUs (AMD EPYC).", "Our DFT code, r²SCAN single point with band energies (8 atoms, 5×5×5 k-mesh, bands at 4 k-points): 9 s on 4 vCPUs (AMD EPYC).", "Our DFT code, r²SCAN DFPT permittivity and Born charges with their ground state (8 atoms, 75 k-points): 13 min on 4 vCPUs (AMD EPYC).", "Our DFT code, r²SCAN DFPT Γ-point phonons with their ground state (8 atoms, 75 k-points): 11 min on 16 vCPUs (AMD EPYC).", "pydefect, finite-size charge corrections, 98 runs: 2 to 4 s each on 4 vCPUs, summing to 3.6 min.", "Its runs, timed or not, include those on the perfect crystal, and any on an element, but not those behind its hull of competing phases."]}}